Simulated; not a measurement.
{"formula": "BaCoIrP2", "space_group": "I-4m2", "property": "magnetic ground state among collinear orders", "method": {"name": "r²SCAN", "program": "dft", "known_error": "On metals of V to Ni other than oxides and halides in our tests, it told rightly whether a magnet has a net moment or is an antiferromagnet in 82 of 96, made strong magnets' net moments 14% too large on average, and gave moments to 13 of 22 that have no magnetic order. Its competing phases and elements may have used any of our builds. Put on one zero, their energies agreed within 0.13 meV per atom in nine of ten, but about one magnetic run in fifty ended in another state."}, "notes": ["The values leave out spin–orbit coupling.", "r²SCAN puts the magnetic metals Cr, Fe and Co too low in energy beside many of their compounds, so one that has been made can seem unstable, most of all where that element is among its competing phases."], "values": {"magnetic_order": "none", "kind_of_order_is_decided_in_this_method": true, "net_moment_μB_per_formula_unit": 0.0}, "structure": {"cell": {"a": 3.828, "c": 12.844}, "sites": [["Ba", "2a", 0, 0, 0], ["Co", "2c", 0, 0.5, 0.25], ["Ir", "2d", 0, 0.5, 0.75], ["P", "4e", 0, 0, 0.348]], "relaxed_in": "r²SCAN", "starting_structure": "a calculated one from the Alexandria database"}, "ground_state": {"method": "r²SCAN", "program": "dft", "energy_above_hull_meV_per_atom": 28}, "notes_on_the_results": {"notes": ["No lower state came from starting with parallel or opposed spins. The first, coarse run had moments, which died in the relaxation."]}}